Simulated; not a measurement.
{"formula": "BaYCuTe3", "space_group": "Cmcm", "property": "point defect", "of": {"defect": "Cu on Y's site"}, "method": {"name": "r²SCAN+rVV10 supercell at one k-point, searched from several starting structures in PBEsol, corrected for its size, and set against HSE06's band edges", "program": "VASP 6.6.1, with our DFT code for the band edges and the permittivity, and pydefect 0.10.1 for the correction"}, "notes": ["Charges from +2 to −4 were calculated, in a supercell of 48 atoms whose images lie 9.9 Å apart. There, at one mean-value k-point, away from Γ, VASP relaxed 26 defect structures with PBEsol, and then, with r²SCAN+rVV10, the best at each charge that the defect held. A relaxation stops, often at its first step in the second functional, once it is predicted to gain under 4 meV more in the first or 8 meV in the second, and that gain is counted. One that runs out of steps may have up to 50 meV left. The size correction (after Kumagai and Oba) uses a static permittivity of 13.5 to 17.6 by axis.", "Where Cu has a partly filled d or f shell, its levels are less sure, since r²SCAN misplaces such a shell.", "Only the nearest neighbours are listed, so longer bonds may be left out.", "The remaining notes are on the crystal's structure and ground state.", "r²SCAN+rVV10 puts Cu's and Ag's filled d levels too high, so such a compound's gap is typically 0.6 to 1.1 eV too narrow, and can close.", "With spin–orbit coupling a gap in r²SCAN+rVV10 is usually too narrow, so it needn't be nearer the real one than the gap without."], "caution": "Some of these results are doubtful; see the notes after them.", "structure": {"cell": {"a": 4.41, "b": 14.79, "c": 11.355}, "sites": [["Ba", "4c", 0, 0.2507, 0.25], ["Y", "4a", 0, 0, 0], ["Cu", "4c", 0, 0.5334, 0.25], ["Te", "4c", 0, 0.9306, 0.25], ["Te", "8f", 0, 0.3625, 0.5613]], "relaxed_in": "r²SCAN+rVV10", "starting_structure": "a measured one from the Crystallography Open Database"}, "values": {"host_band_gap_eV": 1.16, "stable_charges": [0, -1, -2], "further_charges_may_be_stable": true, "transition_levels": [{"charges": "0/-1", "above_valence_band_eV": null, "below_conduction_band_eV": null}, {"charges": "-1/-2", "above_valence_band_eV": 0.14, "below_conduction_band_eV": 1.02}], "formation_energy_with_fermi_level_at_valence_band_top_eV": {"0": null, "-1": 1.85, "-2": 2.0}, "formation_energy_with_fermi_level_in_mid_gap_eV": 0.83, "growth_for_these_energies": {"favours_the_defect": "most", "chemical_potentials_from_elements_at_0_K_eV": {"Cu": -0.08, "Y": -4.44}, "in_equilibrium_with": ["solid BaTe from the Materials Project", "solid BaTe₂ from the Materials Project", "solid Cu₅Te₄ from our own calculations"]}, "opposite_growth": {"chemical_potentials_from_elements_at_0_K_eV": {"Cu": 0.0, "Y": -3.45}, "in_equilibrium_with": ["elemental Cu", "solid BaTe from the Materials Project", "solid BaY₂Te₄ from the Materials Project"], "adds_to_formation_energy_eV": 0.92}, "unpaired_electrons": {"-1": 1, "-2": 0}}, "ground_state": {"method": "r²SCAN+rVV10", "program": "our DFT code", "energy_above_hull_meV_per_atom": 0, "magnetic_order": "none"}, "notes_on_the_results": {"notes": ["Aligned by the mean electrostatic potential, HSE06's valence-band top lies 0.36 eV below r²SCAN+rVV10's, and its conduction-band bottom 0.06 eV above r²SCAN+rVV10's, whose gap is 0.74 eV with the supercell's settings. These values leave out spin–orbit coupling, which narrows the ground state's gap by 0.19 eV. Unless it is said below, a deep level stays put while those edges move, so its depth changes by that edge's shift.", "The level (0/−1) isn't given: a further hole may well be held like the one before it, but this method can't show how deeply. It isn't known whether the defect can turn positive. At a charge of −1 the hole has a wide orbital made of the band's own states, so that hole's energy is counted from the valence-band top, and moves with it from r²SCAN to HSE06.", "At a charge of −2, it has 2 Cu at 2.47 to 3.75 Å, 3 Te at 2.50 to 2.54 Å and 1 Y at 3.11 Å, where Y had 6 Te at 3.02 to 3.08 Å and 4 Cu at 3.63 Å (of which 2 Cu are now 4.38 to 5.17 Å away and 3 Te are now 3.87 to 4.46 Å away), and lies 1.7 Å off the site. At a charge of −1, with one unpaired electron and 40% of the atoms' spin on three Te and three Cu, it has 2 Cu at 2.50 to 3.67 Å, 3 Te at 2.50 to 2.54 Å and 1 Y at 3.13 Å, where Y had 6 Te at 3.02 to 3.08 Å and 4 Cu at 3.63 Å (of which 2 Cu are now 4.37 to 5.13 Å away and 3 Te are now 3.77 to 4.43 Å away), and lies 1.6 Å off the site.", "At a charge of 0 it or the atoms near it can rearrange, but the best such structure that was found misses being stable by 0.08 eV where it comes nearest: it has 4 Te at 2.55 to 2.81 Å and 2 Cu at 2.96 to 3.06 Å, where Y had 6 Te at 3.02 to 3.08 Å and 4 Cu at 3.63 Å (of which 2 Cu are now 4.41 to 4.51 Å away and 2 Te are now 4.16 to 4.20 Å away), and lies 1.2 Å off the site.", "These further numbers aren't settled. By r²SCAN+rVV10's own states, at +2, +1, 0, −1 and −2, (0/−1) lies 0.06 eV inside the valence band. A carrier in a wide orbital is counted from its band edge there, and moves with it from r²SCAN to HSE06. The energy of so spread a hole depends on the cell. At its one k-point, the perfect crystal's highest filled level lies 0.28 eV below the valence-band top.", "These numbers aren't settled, and are only for information. With the Fermi level at the valence-band top, the formation energy came out at 1.83 eV or less at a charge of 0. A bound isn't a run's energy, but that of the next charge with a weakly bound carrier added.", "With the Fermi level at the valence-band top, the formation energy is 2.16 eV at a charge of +2 and 2.20 eV at +1. By these runs those charges are never stable, and in a larger cell the defect may not keep them.", "With the Fermi level less than 0.17 eV below the conduction-band bottom its energy is below zero, so it would form until it had pushed the Fermi level back."], "on_the_method": {"known_error": "This sort of defect wasn't checked systematically, but donors' levels deeper than 0.1 eV were 0.4 eV from measured ones on average, and anion vacancies' 0.6 eV; formation energies were 0.5 eV off for Schottky and Frenkel pairs, nearly all in halides, and a like calculation of neutral oxygen vacancies was 0.8 eV off."}}, "run_times": {"this_property": ["Our DFT code, r²SCAN single point, 2 runs (12 atoms): 10 s (24 k-points) and 18 s (120 k-points) on 4 vCPUs (AMD EPYC).", "Our DFT code, r²SCAN single point with band energies (12 atoms, 80 k-points, bands at 82 k-points): 15 s on 16 vCPUs (AMD EPYC).", "Our DFT code, r²SCAN single point with band energies (12 atoms, 80 k-points, bands at 17 k-points): 11 s on 4 vCPUs (AMD EPYC).", "Our DFT code, HSE06 single point with band energies (12 atoms, 48 k-points, bands at 1 k-point): 3.0 min on 16 vCPUs (AMD EPYC).", "Our DFT code, HSE06 single point (12 atoms, 48 k-points): 2.6 min on 16 vCPUs (AMD EPYC).", "Our DFT code, r²SCAN single point with band energies (12 atoms, 81 k-points, bands at 4 k-points): 20 s on 4 vCPUs (AMD EPYC).", "Our DFT code, r²SCAN DFPT Γ-point phonons, permittivity and Born charges with their ground state (12 atoms, 80 k-points, 605-point k-mesh for the density and further k-points of its own for the field's response): 2.7 min on 16 vCPUs (AMD EPYC).", "pydefect, finite-size charge corrections, 29 runs: 2 to 3 s each on 4 vCPUs (AMD EPYC), summing to 60 s.", "Its runs, timed or not, include those on the perfect crystal, and any on an element, but not those behind its hull of competing phases."]}}